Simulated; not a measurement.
{"formula": "GaGePo", "space_group": "R-3m", "property": "relaxed structure and formation energy", "method": {"name": "r²SCAN+rVV10", "program": "our DFT code", "known_error": "On layered crystals in our tests, it missed measured formation enthalpies by 0.08 eV per atom and volumes by 1.9% on average."}, "notes": ["A learned potential took the relaxation's first steps, and DFT finished it. No distortion of lower symmetry was looked for, except any that an order of spins or orbitals brings, so the crystal may be unstable against one.", "The values with spin–orbit coupling rest on a further run, with no atom moved. All the others leave it out. In our tests on six compounds, our DFT code and VASP differed by 0.01 eV per atom on average in the coupling's effect on the formation energy.", "The hull is built from a list of measured and predicted phases of these elements, in the same method. Most of those were relaxed by a learned potential and then loosely by DFT, which in a few left the potential's cell as it was.", "Without spin–orbit coupling, which lowers free atoms of Tl, Pb, Bi and Po, the cohesive energy is too high.", "The density takes Po's mass number as 209.", "Our list of phases has no other structure of this formula, so none was compared.", "Nearly all the compounds of Po from which the hull is built are copies of like elements' compounds, so a missing competing phase is likelier than usual.", "Polonium has no stable isotope, so this crystal is radioactive."], "caution": "Some of these results are doubtful; see the notes after them.", "structure": {"cell": {"a": 4.13, "c": 35.462}, "sites": [["Ga", "6c", 0, 0, 0.246], ["Ge", "6c", 0, 0, 0.1775], ["Po", "6c", 0, 0, 0.3828]], "relaxed_in": "r²SCAN+rVV10", "before_relaxation": {"source": "a guess, made by putting other elements into another crystal's structure, with its cell estimated from like compounds, by learned potentials and a fit to DFT's volumes", "space_group": "R-3m", "cell": {"a": 4.155, "c": 36.493}, "sites": [["Ga", "6c", 0, 0, 0.2442], ["Ge", "6c", 0, 0, 0.1775], ["Po", "6c", 0, 0, 0.3862]]}}, "values": {"formation_energy_eV_per_atom": -0.153, "energy_above_hull_meV_per_atom": 14, "cohesive_energy_eV_per_atom": 3.33, "band_gap_eV": 0.0, "states_at_fermi_level_per_eV_per_atom": 0.002, "unenhanced_sommerfeld_coefficient_mJ_per_K2_per_mol_of_atoms": 0.006, "density_g_per_cm3": 6.68, "volume_Å3_per_atom": 29.1, "magnetic_order": "none", "formation_energy_with_spin_orbit_eV_per_atom": -0.096, "band_gap_with_spin_orbit_eV": 0.0, "states_at_fermi_level_with_spin_orbit_per_eV_per_atom": 0.006, "dimensions_of_bonding": 2, "is_polar": false, "nearest_neighbours_Å": {"Ga–Ge": 2.43, "Ga–Po": 2.74}, "neighbours": {"Ga": "1 Ge at 2.43 Å and 3 Po at 2.74 Å", "Ge": "1 Ga at 2.43 Å and 3 Ge at 2.50 Å", "Po": "3 Ga at 2.74 Å"}, "lowest_mixture_of_other_formulas": [{"formula": "GaPo", "space_group": "C2/m", "share_of_atoms": 0.667, "formation_energy_eV_per_atom": -0.25, "structure_is_by_analogy": true}, {"formula": "Ge", "share_of_atoms": 0.333}], "energy_above_that_mixture_meV_per_atom": 14}, "notes_on_the_results": {"notes": ["The states at the Fermi level are averaged over about 0.1 eV. The mesh of k-points doesn't resolve so few, so they and the Sommerfeld coefficient are only rough.", "The strongest bonds, judged by their lengths, form layers, and the shortest contact between those is Po–Po at 4.24 Å.", "The formation energy is relative to α-Ga, diamond Ge and simple cubic Po.", "The relaxed crystal is itself among the listed phases, one built by analogy with a form of GaGeTe.", "No moments survive from a start with parallel spins.", "Any gap is under 0.05 eV, as the valence and conduction bands touch or nearly do. They are at most 0.02 eV apart.", "With spin–orbit coupling any gap is at most 0.02 eV.", "Its bands, in r²SCAN+rVV10, touch or overlap only slightly, and that functional can close a real gap."]}, "run_times": {"relaxation_and_ground_state": ["The learned potential PET-MAD, first guess at the structure, which DFT may not use (6 atoms): 14 s on 4 vCPUs (Intel Xeon).", "Our DFT code, r²SCAN+rVV10 single point, 3 runs (6 atoms): from 6 s (100 k-points, light settings) to 36 s (64 k-points, spin-polarised) on 4 vCPUs (Intel Xeon), summing to 54 s.", "Our DFT code, r²SCAN+rVV10 relaxation (6 atoms, 98 k-points, 15 steps): 2.8 min on 4 vCPUs (Intel Xeon).", "Our DFT code, r²SCAN+rVV10 relaxation (6 atoms, 338 k-points, 10 steps): 2.3 min on 16 vCPUs (Intel Xeon).", "Our DFT code, r²SCAN+rVV10 single point with band energies, 5 runs (6 atoms, 128 k-points): from 14 s (bands at 4 k-points) to 25 s (bands at 88 k-points) on 4 vCPUs (Intel Xeon), summing to 89 s.", "Our DFT code, r²SCAN+rVV10 single point with band energies (6 atoms, 128 k-points, bands at 526 k-points): 10 s on 16 vCPUs (AMD EPYC).", "Our DFT code, r²SCAN+rVV10 single point with density of states (6 atoms, 98 k-points, 784-point k-mesh for the density of states): 28 s on 4 vCPUs (Intel Xeon).", "Our DFT code, r²SCAN+rVV10+SOC single point with density of states (6 atoms, 98 k-points, 784-point k-mesh for the density of states): 58 s on 16 vCPUs (Intel Xeon).", "Our DFT code, r²SCAN+rVV10+SOC single point with band energies (6 atoms, 98 k-points, bands at 9 k-points): 33 s on 16 vCPUs (Intel Xeon).", "Together these used 87 vCPU-minutes."]}}